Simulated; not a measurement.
{"formula": "CuIn0.5B0.5Se2", "space_group": "I-42d", "property": "random alloy", "of": {"alloy": "CuIn1-xBxSe2", "x": 0.5}, "method": {"name": "r²SCAN on a special quasirandom cell of 96 atoms, at 0 K and without the entropy of mixing; the gap is HSE06's without spin–orbit coupling, self-consistent on one k-point, plus what a dense mesh adds in the end members, and with degenerate band edges averaged", "program": "The DFT code, and icet 4.0 for the arrangement", "known_error": "In our tests on 14 alloys of tetrahedral semiconductors, the gap (with spin–orbit coupling, where that was calculated) was on average 0.2 eV narrower than the measured one (mostly at low temperature); and outside the nitrides the bowing was on average 0.1 eV off, and usually too small."}, "notes": ["The gap with spin–orbit coupling is HSE06's, less the 0.04 eV that the coupling takes from the end members' gaps in r²SCAN, in proportion.", "The distances are means over each shared site's 4 nearest atoms."], "structure": {"cell": {"a": 5.524, "c": 10.754}, "sites": [["Cu", "4a", 0, 0, 0], [{"In": 0.5, "B": 0.5}, "4b", 0, 0, 0.5], ["Se", "8d", 0.2575, 0.25, 0.125]], "relaxed_in": "r²SCAN", "starting_structure": "one between the relaxed CuInSe2 and CuBSe2, both begun in the structure of CuInSe2, which is a measured one from the Crystallography Open Database"}, "values": {"band_gap_eV": 1.47, "band_gap_with_spin_orbit_eV": 1.43, "gap_type": "direct", "valence_top_at": "Γ", "conduction_bottom_at": "Γ", "bowing_at_this_x_eV": 1.99, "end_members_gaps_in_this_structure_eV": {"CuInSe2": 0.76, "CuBSe2": 2.39}, "mixing_energy_meV_per_atom": 53.1, "interaction_parameter_eV_per_shared_site": 0.849, "formation_energy_eV_per_atom": -0.32, "density_g_per_cm3": 5.76, "volume_Å3_per_atom": 20.51, "volume_above_vegards_law_percent": 0.0, "mean_nearest_neighbour_distances_Å": {"In–Se": 2.59, "B–Se": 2.13}}, "ground_state": {"method": "r²SCAN", "program": "dft", "energy_above_hull_meV_per_atom": 76}, "notes_on_the_results": {"notes": ["Two conduction states at Γ cross in this series. One is zinc blende's s-like state, which is the lower of the two in CuInSe2. The cations' order folds the other to Γ from zinc blende's zone boundary, and it's the lower in CuBSe2, whose least gap needn't be at Γ. This cell's edge is the s-like one, by an unfolding of its semilocal levels onto zinc blende, with the shift that HSE06 gives them in the end members. The bowing is taken between the end members' HSE06 gaps to that same state, which are 0.76 eV in CuInSe2 and 3.17 in CuBSe2.", "Among measured and predicted phases the hull is of Cu2InSe3 (Cc) and BSe (C2/m), and lies 23 meV per atom below the end members in this structure, from which the mixing energy is taken.", "The structure is the supercell's average, in CuInSe2's symmetry, and the atoms lie up to 0.53 Å from its sites. A learned potential took the relaxation's first steps, and DFT finished it.", "The formation energy is relative to fcc Cu, α-rhombohedral B, tetragonal In and trigonal Se."]}, "run_times": {"this_property": ["r²SCAN single point, 3 runs (8 atoms): from 9 s (200 k-points, light settings) to 31 s (75 k-points, spin-polarised) on 4 vCPUs, summing to 60 s.", "r²SCAN single point (8 atoms, 200 k-points, spin-polarised, light settings): 14 s on 16 vCPUs (Intel Xeon).", "r²SCAN single point (8 atoms, 432 k-points): 3 s on one H100 GPU.", "r²SCAN relaxation (8 atoms, 200 k-points, 4 steps): 15 s on 16 vCPUs (Intel Xeon).", "r²SCAN single point with band energies, 2 runs (8 atoms, 245 k-points): 20 s (bands at 105 k-points) and 96 s (bands at 336 k-points) on 16 vCPUs (Intel Xeon).", "r²SCAN single point with band energies (8 atoms, 245 k-points, bands at 3 k-points): 26 s on 4 vCPUs (AMD EPYC 7R43).", "The learned potential PET-MAD, first guess at the structure, which DFT may not use (8 atoms): 18 s on 4 vCPUs (AMD EPYC).", "r²SCAN single point, 5 runs (8 atoms): from 9 s (75 k-points, spin-polarised) to 14 s (96 k-points) on 4 vCPUs (AMD EPYC), summing to 56 s.", "r²SCAN relaxation, 3 runs (8 atoms, 75 k-points): from 6 s (2 steps) to 11 s (6 steps) on 4 vCPUs (AMD EPYC), summing to 27 s.", "r²SCAN relaxation (96 atoms, 2×2×2 k-mesh, 5 steps): 2.3 min on 16 vCPUs (AMD EPYC).", "r²SCAN single point with band energies, 4 runs (8 atoms): from 6 s (12 k-points, bands at 3 k-points) to 12 s (75 k-points, bands at 61 k-points) on 4 vCPUs (AMD EPYC), summing to 33 s.", "r²SCAN single point with band energies (96 atoms, 1 k-point, bands at 1 k-point): 32 s on 16 vCPUs (AMD EPYC).", "The learned potential PET-MAD, relaxations of the shaken end members, with the choice of their supercell (96 atoms): 34 s on 4 vCPUs (AMD EPYC).", "HSE06 single point with band energies, 4 runs (8 atoms, bands at 3 k-points): from 13 s (12 k-points) to 23 s (75 k-points) on 16 vCPUs, summing to 77 s.", "icet and the learned potential PET-MAD, search for a special quasirandom structure, and its relaxation to start DFT from (96 atoms): 3.2 min on 4 vCPUs (AMD EPYC).", "r²SCAN+SOC single point with band energies, 2 runs (8 atoms, 12 k-points, bands at 3 k-points): 16 to 22 s each on 4 vCPUs (AMD EPYC).", "HSE06 single point with unfolded bands (96 atoms, 1 k-point, bands at 1 k-point): 16 min on 32 vCPUs (AMD EPYC).", "HSE06 single point with unfolded bands, 2 runs (8 atoms, 12 k-points, bands at 2 k-points): 54 s to 1.8 min each on 16 vCPUs (Intel Xeon).", "r²SCAN single point with unfolded bands, 3 runs (bands at 2 k-points): from 6 s (8 atoms, 12 k-points) to 4.1 min (96 atoms, 1 k-point) on 16 vCPUs (Intel Xeon), summing to 4.5 min.", "Together these used 13 vCPU-hours and 3 s of an H100.", "Its runs, timed or not, include those on its pure end members."]}}